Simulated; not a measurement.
{"formula": "K3Sr2UTe6", "space_group": "C2/m", "property": "refractive index and optical absorption", "method": {"name": "r²SCAN+rVV10 by independent particles, moved to HSE06's gap, without excitons, local fields, phonons or spin–orbit coupling", "program": "dft", "known_error": "We have no test on magnets, and in our tests on 54 other crystals with direct gaps over 1.2 eV, it missed the refractive index measured below the gap by 3% on average."}, "notes": ["Spin–orbit coupling, which is left out, splits a partly filled f shell, and may change the gap and this spectrum markedly.", "The onsets share the error of HSE06's gap. We have no test on such magnets, and in our tests on four magnetic dioxides of actinides HSE06 missed the measured gap by 0.3 eV on average.", "The remaining notes are on the crystal's structure and ground state.", "A partly filled 5f shell has several states in r²SCAN, and a calculation can end in one that is up to 0.1 eV per atom above the lowest, with another gap and another ranking of the magnetic orders.", "The ground state's moments on uranium are the spins alone, without the orbital moments that spin–orbit coupling brings. The real moments on uranium, and their order, may be quite different, or they may vanish.", "With moments on an open 5f shell, the gap in r²SCAN+rVV10 was typically one to two thirds of HSE06's in our tests, both without spin–orbit coupling, which may narrow them.", "r²SCAN+rVV10 can choose the wrong magnetic order, or give one to a crystal that really has none."], "caution": "Some of these results are doubtful; see the notes after them.", "values": {"refractive_index_at_long_wavelengths": 2.48, "electronic_permittivity": 6.14, "refractive_index_at_589_nm": 2.49, "refractive_index_at_589_nm_by_polarisation": {"nearly perpendicular to the ab plane": 2.39, "along b": 2.4, "at 7° from a": 2.67}, "birefringence_at_long_wavelengths": 0.121, "birefringence_at_589_nm": 0.28, "abbe_number": null, "onset_of_direct_absorption_at_1_per_μm_eV": 1.57, "onset_above_band_gap_eV": 0.06, "onset_of_direct_absorption_at_10_per_μm_eV": 1.72, "direct_absorption_at_589_nm_per_μm": 7.9, "efficiency_of_an_ideal_solar_cell_0.5_μm_thick_by_direct_absorption_percent": 29.9}, "structure": {"cell": {"a": 8.08, "b": 13.975, "c": 8.478, "beta": 108.58}, "sites": [["K", "2a", 0, 0, 0], ["K", "4g", 0, 0.3253, 0], ["Sr", "4h", 0, 0.1656, 0.5], ["U", "2d", 0, 0.5, 0.5], ["Te", "4i", 0.2696, 0, 0.719], ["Te", "8j", 0.2254, 0.3467, 0.7171]], "relaxed_in": "r²SCAN+rVV10", "starting_structure": "a calculated one from the Alexandria database"}, "ground_state": {"method": "r²SCAN+rVV10", "program": "dft", "energy_above_hull_meV_per_atom": 0, "magnetic_order": "antiferromagnetic"}, "notes_on_the_results": {"notes": ["Every transition is moved up by 0.46 eV, which makes the least direct gap 1.53 eV, as in HSE06. That is also its band gap, to within 0.02 eV.", "The transition across r²SCAN+rVV10's least direct gap is weak: its Kane energy 2|p|²/m is 0.03 eV, as a mean over polarisations. The first transition at that point whose mean Kane energy is 1 eV or more lies 2.05 eV higher.", "Some polarisation reaches 1 per μm at 1.54 eV, and at 1.62 eV all of them do, a spread of 0.08 eV. The first polarisation lies at 41° from c and the last along b, 90° apart.", "Up to 9 eV, the mean ε₂, smoothed by 0.1 eV, has peaks of 3.7 at 1.8 eV, 4.0 at 2.9 eV, 6.4 at 4.1 eV and 7.5 at 6.7 eV.", "Light of 589 nm lies above the direct gap, so the index there is the real part of a complex one, which we haven't tested and which can change fast with the wavelength. The mean index rises by 0.0591 from 656 to 486 nm, for an Abbe number of 25.5, which doesn't count, since the crystal absorbs at or near those wavelengths.", "Sunlight (AM1.5G) offers 28.5 mA/cm² above the band gap of 1.51 eV, of which a film 500 nm thick on a mirror, with no reflection at its front, absorbs 26.7. With only the radiative loss of a perfect absorber with that gap, a film's efficiency would be 29.9%.", "In a magnet one shift for all transitions is crude, and those within an ion's own shell, which colour many such crystals, are missing. With uranium, spin–orbit coupling could lower the edge by anything from almost nothing to about 1.2 eV, and no value from this spectrum is corrected for that. If p, d or f levels of uranium and Te form a band edge, spin–orbit coupling mixes them, which can brighten a weak or forbidden transition, though not one that parity forbids, and can shrink the spread between polarisations. r²SCAN+rVV10 misplaces the f levels of uranium, so the transitions from or to them are unreliable."]}, "run_times": {"this_property": ["HSE06 single point with band energies, 2 runs (24 atoms, 8 k-points, bands at 3 k-points, spin-polarised): 11 min each on 32 vCPUs (Intel Xeon).", "PBEsol+U single point, 2 runs (24 atoms, 4 k-points, spin-polarised): 37 s to 5.0 min each on 4 vCPUs (AMD EPYC).", "PBEsol+U search for the lowest filling of the orbitals (24 atoms, 4 k-points, spin-polarised, light settings): 19 min on 4 vCPUs (Intel Xeon).", "r²SCAN+rVV10 single point with independent-particle optics, 2 runs (24 atoms, 48 k-points, spin-polarised): 2.8 min (1 k-point for the optics, 85 empty bands) and 2.0 h (196 empty bands, k·p interpolation between the k-points) on 16 vCPUs (Intel Xeon).", "Together these used 46 vCPU-hours."]}}